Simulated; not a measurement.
{"title": "Dissociative adsorption, on bare Ru(0001): MoO₂Cl₂ dissociates at its bond to Cl", "sort": "dissociative adsorption", "process": "Steps of this sort occur in chemical vapour and atomic layer deposition. These molecules and this surface are one of many combinations that were calculated for comparison, and need not be a working process.", "equation": "MoO₂Cl₂ → MoO₂Cl* + Cl*", "notation": "A star marks what is bound to the surface.", "surface": "bare Ru(0001)", "molecules": ["MoO₂Cl₂, dichlorodioxomolybdenum"], "series": [{"series": "on several surfaces: MoO₂Cl₂ dissociates at its bond to Cl", "what_changes": "the surface", "here": "bare Ru(0001)"}, {"series": "on bare Ru(0001): a precursor of Mo dissociates at its bond to Cl", "what_changes": "the rest of the precursor", "here": "MoO₂Cl₂"}, {"series": "on bare Ru(0001): MoO₂Cl₂ dissociates at its bond to L", "what_changes": "which ligand L reacts", "here": "Cl"}, {"series": "on bare Ru(0001): MoO₂Cl₂ loses one Cl after another, the first as it arrives from the gas", "what_changes": "the number of ligands already lost", "here": 0}], "method": {"slab": "The slab was cut from the bulk crystal, with 4 atomic layers. The lowest 2 are held at the bulk's places. The cell has r²SCAN+rVV10's own lattice constants. For this record DFT relaxed all but the 32 held atoms of the slab's 64 (Ru₆₄), in a periodic cell of 10.79 by 10.79 Å at 120° (1.01 nm²) that is 22.5 Å high.", "dft": "Plane-wave PAW DFT in our DFT code, with a cutoff of 540 eV (around which the plane waves fade out), a 3×3 mesh of k-points shifted from Γ by 0.5 and 0.5 of a step, Gaussian smearing of 0.2 eV and a dipole correction. Each gas is one molecule in a box, at the same cutoff. Structures were converged on r²SCAN+rVV10's own forces, to 0.03 eV/Å unless a doubt says otherwise, by our optimiser, in which a learned potential only chooses the next point. Each energy is then a single point with a search for lower electronic states, magnetic ones included. The values in rev-vdW-DF2 and RPBE are such single points on r²SCAN+rVV10's structures, and not those methods' own minima or saddles. RPBE has no dispersion term, so can put a state that dispersion binds, as it does a large adsorbed molecule, far too high.", "search": "Paths were searched with the potential PET-MAD (PET-MAD-S 1.6, learned from r²SCAN without spin), with D3(BJ) added. From 8 choices of reacting atoms it relaxed 224 poses with the bonds half made, tried to climb from 41 of them to saddles, and drove the bonds from 20 other starts, and found 22 paths, repeats included. The choices were of these sorts: over one Ru atom; with the molecule's Mo brought to a Ru atom bonded to nine Ru, and its Cl to a Ru atom bonded to nine Ru; with only the ligand brought to a Ru atom bonded to nine Ru. A second learned potential made 174 further searches for saddles and relaxed 200 poses of the adsorbed gas. The path that is given began as the second potential's proposal. 3 of the lowest paths were then tried in DFT. A lower path, or another reaction altogether, may exist. Any barrier between the gas and the path's start wasn't searched for in DFT.", "zero_point_terms": "They are harmonic, from the vibrations of 6 atoms at and around the reacting bonds, with all the others held. Each is for r²SCAN+rVV10's own states, and needn't suit a method whose value is between others.", "warnings": "The optimiser's points go through the program's interface for dynamics, which can warn of a trajectory's energy whenever the search jumps to an unrelated structure. A real change of electronic state at a given structure shows against its single point, and is then listed as a doubt."}, "known_errors": ["This sort of step missed our check against measurements. Against 10 barriers from the gas to the dissociation of H₂, CH₄ and NH₃ on elemental metals, derived from experiments, r²SCAN+rVV10 was off by 0.34 eV on average (55% of their mean size), and too low in 9. Of 24 differences over 0.3 eV between those cases, r²SCAN+rVV10 had the right sign in 24, and was off by 0.26 eV (35%) on average. Most of the references are for a rigid face, where ours relaxes. That of H₂ on Ru is on the way in from the gas, where ours is a later saddle. No precursor was checked.", "In 97 random steps of this kind, searched with one potential, a second search with twice the tries found a path more than 0.1 eV lower, or one with no barrier, in 16, where barriers averaged 0.9 eV. Three slower ones hadn't ended, and neither search can find a mechanism that wasn't among its routes.", "On our structures, mostly of non-metals, VASP's single points repeated 133 of r²SCAN+rVV10's barriers to 0.008 eV on average (1% of their mean size), and 159 reaction energies to 0.012 eV (1%). A finer k-mesh moved such values by under 0.01 eV on average (under 1%), and by 0.17 eV at most.", "Energies are electronic ones, extrapolated to no smearing, with no zero-point, thermal or entropy terms and no spin–orbit coupling. They hold for this slab and coverage, and the slab's size wasn't varied for this case."], "doubts": ["Some of these results are doubtful; see the notes after them."], "reacting_bonds": {"site_and_mechanism": "over one Ru atom", "bonds_to_break": ["Mo65–Cl68"], "pairs_that_the_search_drew_together": ["Mo65–Ru55", "Cl68–Ru55"]}, "outcome": "No barrier was found along this path. DFT followed it downhill to the reacted state. It starts 0.44 eV below the reactants apart, with the gas's nearest atom 3.4 Å from one of the surface's. The gas can also stay whole, as the adsorbed complex, and the barrier from that is unknown.", "values": [{"quantity": "barrier from the path's start to its end", "definition": "No saddle was found, in r²SCAN+rVV10. The other methods didn't test that.", "eV": {"r²SCAN+rVV10": 0.0}}, {"quantity": "adsorption energy", "definition": "The energy of the adsorbed complex less that of the reactants apart. It's negative where the gas binds, before it reacts. Only places near the reacting sites were searched.", "eV": {"r²SCAN+rVV10": -3.69, "rev-vdW-DF2": -3.12, "RPBE": -1.13}, "agreement": "The slab's 2 methods with dispersion agree on the sign, and span 0.57 eV, or 15% of r²SCAN+rVV10's value. RPBE, without dispersion, has the same sign as r²SCAN+rVV10.", "zero_point_term_to_add_eV": {"r²SCAN+rVV10": 0.01}}, {"quantity": "reaction energy", "definition": "The energy of the path's end less that of the reactants apart. It's negative where the step releases energy. The product is the minimum in which this path ends, and may not be the lowest.", "eV": {"r²SCAN+rVV10": -3.6, "rev-vdW-DF2": -3.06, "RPBE": -1.39}, "agreement": "The slab's 2 methods with dispersion agree on the sign, and span 0.54 eV, or 15% of r²SCAN+rVV10's value. RPBE, without dispersion, has the same sign as r²SCAN+rVV10.", "zero_point_term_to_add_eV": {"r²SCAN+rVV10": 0.01}}, {"quantity": "reaction energy to the lowest product found", "definition": "The same equation's energy, to the lowest product of a separate search over sites and conformers, which a learned potential proposed and DFT relaxed. No path to that product was calculated. This case's series take this value. Its route or site, before it relaxed: with the molecule's Mo brought to a Ru atom bonded to nine Ru, and its Cl to a Ru atom bonded to nine Ru. In it Mo65 is bonded to O66, O67, Cl68, Ru50, Ru54 and Ru55; Cl69 is bonded to Ru52, Ru51 and Ru56.", "eV": {"r²SCAN+rVV10": -4.21, "rev-vdW-DF2": -3.62, "RPBE": -1.95}, "agreement": "The slab's 2 methods with dispersion agree on the sign, and span 0.59 eV, or 14% of r²SCAN+rVV10's value. RPBE, without dispersion, has the same sign as r²SCAN+rVV10."}], "notes": ["DFT's first path had no barrier, and ended on the surface, before anything left, at -3.44 eV from the reactants apart in r²SCAN+rVV10. It then tried the proposed paths whose products the potential put lower. This record gives the second path. The first's last energy is -3.44 eV."], "states": {"about": "All of these are r²SCAN+rVV10's, unless a key names another method. An atom's number is its place in the cell, and a bonded neighbour is any atom within about 1.3 times the sum of the covalent radii, which at a saddle can be a mere contact. Energies count from the surface before the step, with any arriving gas far away. Where a molecule has no bound empty level, its LUMO is a state of its box. A d band's centre is taken from 10 eV below the Fermi level to 5 eV above. The dipole is the whole cell's, and is positive where its positive end is on top.", "in_order": [{"state": "the surface before the step", "is": "a minimum", "bonded_neighbours_Å": {"Ru55": "9 Ru at 2.57 to 2.70"}, "bader_charges_e": {"Ru55": -0.06}, "work_function_eV": 5.15, "d_band_centres_from_the_fermi_level_eV": {"Ru55": -1.65}, "dipole_e_Å": 0.02}, {"state": "the arriving gas", "is": "a molecule of MoO₂Cl₂", "lengths_Å": {"Mo65–Cl68": 2.25}, "bonded_neighbours_Å": {"Mo65": "O66 1.68, O67 1.68, Cl69 2.25, Cl68 2.25", "Cl68": "Mo65 2.25"}, "bader_charges_e": {"Mo65": 2.46, "Cl68": -0.48}, "homo_lumo_gap_eV": {"r²SCAN+rVV10": 4.18}}, {"state": "the adsorbed complex", "is": "a minimum off the path, the lowest that was found with the gas whole, which may lie at another site", "energy_eV": -3.69, "lengths_Å": {"Mo65–Cl68": 2.69, "Mo65–Ru55": 2.44, "Mo65–Ru56": 2.7}, "bonded_neighbours_Å": {"Ru55": "Mo65 2.44, 9 Ru at 2.50 to 2.76", "Ru56": "O66 2.07, 9 Ru at 2.62 to 2.81, Mo65 2.70", "Mo65": "O67 1.79, O66 1.79, Ru55 2.44, Ru56 2.70, Ru60 2.70, Cl68 2.69, Cl69 2.70", "Cl68": "Ru59 2.53, Ru54 2.59, Mo65 2.69"}, "bader_charges_e": {"Ru55": -0.04, "Ru56": 0.17, "Mo65": 1.74, "Cl68": -0.56, "sum over the atoms from the gas": -1.19}, "work_function_eV": 4.98, "dipole_e_Å": 0.09, "other_bonds_since_the_reactants": "Ru50–Cl69, Ru51–Cl69, Ru54–Cl68, Ru56–Mo65, Ru56–O66, Ru59–Cl68, Ru60–Mo65 and Ru60–O67 formed"}, {"state": "the path's start", "is": "no minimum, but the point from which DFT's free relaxation began, as the potential's search placed it", "energy_eV": -0.44, "lengths_Å": {"Mo65–Cl68": 2.25, "Mo65–Ru55": 4.8, "Cl68–Ru55": 3.82}}, {"state": "the path's end", "is": "a minimum", "energy_eV": -3.6, "lengths_Å": {"Mo65–Cl68": 3.48, "Mo65–Ru55": 2.64, "Cl68–Ru55": 2.47}, "bonded_neighbours_Å": {"Ru55": "Cl68 2.47, Mo65 2.64, 9 Ru at 2.69 to 2.81", "Mo65": "O67 1.77, O66 1.78, Cl69 2.28, Ru54 2.62, Ru55 2.64, Ru50 2.70", "Cl68": "Ru56 2.40, Ru60 2.42, Ru55 2.47"}, "bader_charges_e": {"Ru55": -0.03, "Mo65": 1.86, "Cl68": -0.46, "sum over the atoms from the gas": -0.93}, "work_function_eV": 5.27, "dipole_e_Å": -0.07, "other_bonds_since_the_reactants": "Ru50–Mo65, Ru50–O67, Ru54–Mo65, Ru54–O66, Ru56–Cl68 and Ru60–Cl68 formed"}]}, "structures": {"about": "Positions in Å of the reacting groups and the atoms that hold them, with the vacuum along +z. The slab is periodic in its plane, so two bonded atoms may be printed a cell apart. The minima and saddles are r²SCAN+rVV10's.", "the path's start": "Ru50 0.00 3.12 12.32; Ru54 2.70 3.12 12.31; Ru55 1.35 5.45 12.31; Ru56 0.00 7.79 12.31; Ru60 2.69 7.79 12.31; Mo65 1.04 3.62 16.74; O66 2.56 2.93 16.59; O67 0.02 2.79 15.69; Cl68 1.12 5.78 16.11; Cl69 0.32 3.39 18.86", "the path's end": "Ru50 -0.10 3.07 12.36; Ru54 2.79 3.06 12.37; Ru55 1.35 5.47 12.48; Ru56 0.00 7.79 12.30; Ru60 2.69 7.79 12.31; Mo65 1.42 3.76 14.49; O66 2.74 2.58 14.36; O67 -0.10 2.85 14.42; Cl68 1.32 7.24 14.22; Cl69 1.69 4.94 16.42"}, "notes_on_the_results": {"doubts": ["The program warned of the electronic state or energy of the path's start (density in vacuum)."]}, "run_times": ["search for the step's paths with the learned potential PET-MAD and D3(BJ) (69 atoms): 1,302 s on 16 vCPUs (Intel Xeon).", "first guesses at the step's saddles with the learned potential PET-MAD and D3(BJ) (69 atoms): 305 s on 16 vCPUs (AMD EPYC).", "searches for saddles and their ends with a learned potential, and not DFT, 3 runs (69 atoms): 18 to 59 s each on one shared H100.", "turning groups about their bonds, with no energies: 1 s on 4 vCPUs (AMD EPYC).", "relaxations with a learned potential, and not DFT, 2 runs (69 atoms): 33 to 36 s each on one shared H100.", "checks of the proposed structures with the learned potential PET-MAD and D3(BJ), 2 runs (69 atoms): 16 to 87 s each on 8 vCPUs (AMD EPYC).", "r²SCAN+rVV10 relaxation in our DFT code, with the learned potential PET-MAD choosing the steps, 18 runs (64 to 69 atoms): 85 to 1,294 s each on 16 vCPUs (AMD EPYC, Intel Xeon).", "r²SCAN+rVV10 single point in our DFT code, with a search for lower electronic states, 22 runs (64 to 69 atoms): 446 to 1,198 s each on 16 vCPUs (AMD EPYC, Intel Xeon).", "r²SCAN+rVV10 relaxation of a molecule in our DFT code, with the learned potential PET-MAD choosing the steps (5 atoms): 17 s on 8 vCPUs (AMD EPYC).", "r²SCAN+rVV10 single point of a molecule in our DFT code, with a search for lower electronic states (5 atoms): 25 s on 8 vCPUs (AMD EPYC).", "r²SCAN+rVV10 search for saddles and their ends in our DFT code, with the learned potential PET-MAD choosing the steps, 2 runs (69 atoms): 1,088 to 10,958 s each on 16 vCPUs (AMD EPYC, Intel Xeon).", "search for the lowest product with the learned potential PET-MAD and D3(BJ) (69 atoms): 250 s on 16 vCPUs (AMD EPYC).", "rev-vdW-DF2 single point in our DFT code, with a search for lower electronic states, 4 runs (64 to 69 atoms): 214 to 467 s each on 16 vCPUs (AMD EPYC, Intel Xeon).", "RPBE single point in our DFT code, with a search for lower electronic states, 4 runs (64 to 69 atoms): 291 to 414 s each on 16 vCPUs (AMD EPYC, Intel Xeon).", "rev-vdW-DF2 single point of a molecule in our DFT code, with a search for lower electronic states (5 atoms): 18 s on 8 vCPUs (AMD EPYC).", "RPBE single point of a molecule in our DFT code, with a search for lower electronic states (5 atoms): 9 s on 8 vCPUs (AMD EPYC).", "rev-vdW-DF2 single points on 2 structures in our DFT code, with a search for lower electronic states, 2 runs (69 atoms): 721 to 731 s each on 16 vCPUs (AMD EPYC).", "RPBE single points on 2 structures in our DFT code, with a search for lower electronic states, 2 runs (69 atoms): 773 to 847 s each on 16 vCPUs (AMD EPYC).", "r²SCAN+rVV10 force constants by finite differences in our DFT code, 6 runs (64 to 69 atoms): 176 to 1,480 s each on 16 vCPUs (AMD EPYC).", "r²SCAN+rVV10 force constants by finite differences in our DFT code (5 atoms): 70 s on 8 vCPUs (AMD EPYC)."]}